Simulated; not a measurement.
{"formula": "Sr2GeS4", "space_group": "P2_1/m", "property": "Seebeck coefficient against doping and temperature", "of": {"carriers": "holes"}, "method": {"name": "Boltzmann equation at a constant relaxation time, on r²SCAN's bands with spin–orbit coupling and without rVV10", "program": "The DFT code and BoltzTraP2 26.3.1"}, "notes": ["BoltzTraP2 interpolated the bands from 388 k-points that symmetry leaves distinct, and misses further points near the edges by about 1 meV.", "Each mass is that of one parabolic band with as many holes and the same conductivity or Seebeck coefficient.", "While one sign of carrier conducts, the coefficient depends on how the relaxation time changes with energy, and not on its length. The second set of values has scattering in proportion to the density of states, which in doped crystals missed measurements by more, nearly always falling short, and sometimes had the wrong sign.", "The highest power factor is sought among the dopings of 10¹⁷ to 10²¹ per cm³ that give the coefficient the carriers' own sign, and leave the Fermi level within 0.5 eV of the gap.", "Doping only moves the Fermi level in the static crystal's bands, which is crude at 10²¹ per cm³. Phonon drag and polarons are left out, and whether the crystal can be so doped or so heated isn't calculated.", "The remaining notes are on the crystal's structure and ground state.", "The gap in r²SCAN+rVV10 is typically 20 to 30% too narrow, by our tests."], "caution": "Some of these results are doubtful; see the notes after them.", "structure": {"cell": {"a": 6.69, "b": 6.666, "c": 8.205, "beta": 108.2}, "sites": [["Sr", "2e", 0.2213, 0.25, 0.0534], ["Sr", "2e", 0.2671, 0.25, 0.5676], ["Ge", "2e", 0.7745, 0.25, 0.2002], ["S", "2e", 0.5814, 0.25, 0.375], ["S", "2e", 0.5991, 0.25, 0.9236], ["S", "4f", 0.0048, 0.0048, 0.7395]], "relaxed_in": "r²SCAN+rVV10", "starting_structure": "a calculated one from the Materials Project"}, "values": {"net_doping_per_cm3": [1e+18, 1e+19, 1e+20, 1e+21], "seebeck_coefficient_microvolt_per_K": {"300 K": [556, 360, 179, 38], "600 K": [646, 448, 254, 84], "900 K": [696, 497, 301, 122]}, "seebeck_coefficient_with_scattering_by_density_of_states_microvolt_per_K": {"300 K": [481, 286, 118, 32], "600 K": [590, 392, 204, 52], "900 K": [645, 447, 252, 76]}, "seebeck_coefficient_by_axis_microvolt_per_K": {"best conducting": {"300 K": [560, 364, 183, 41], "600 K": [651, 453, 258, 86], "900 K": [699, 501, 304, 123]}, "second": {"300 K": [539, 342, 160, -1], "600 K": [613, 415, 219, 36], "900 K": [656, 458, 261, 86]}, "third": {"300 K": [514, 317, 130, 18], "600 K": [598, 400, 208, 74], "900 K": [671, 473, 281, 150]}}, "conductivity_over_relaxation_time_1e18_per_ohm_m_s": {"300 K": [0.033, 0.33, 3.1, 22], "600 K": [0.027, 0.27, 2.7, 21], "900 K": [0.023, 0.23, 2.3, 19]}, "conductivity_over_relaxation_time_by_axis_1e18_per_ohm_m_s": {"best conducting": {"300 K": [0.087, 0.86, 8.2, 62], "600 K": [0.074, 0.74, 7.2, 58], "900 K": [0.064, 0.64, 6.3, 53]}, "second": {"300 K": [0.0093, 0.092, 0.82, 3.4], "600 K": [0.0063, 0.063, 0.58, 3.0], "900 K": [0.0045, 0.045, 0.42, 2.6]}, "third": {"300 K": [0.0039, 0.038, 0.3, 0.97], "600 K": [0.0022, 0.021, 0.19, 0.94], "900 K": [0.0015, 0.015, 0.14, 0.98]}}, "fermi_level_below_the_valence_band_top_eV": {"300 K": [-0.1, -0.04, 0.03, 0.19], "600 K": [-0.26, -0.14, -0.02, 0.17], "900 K": [-0.45, -0.27, -0.09, 0.15]}, "conductivity_mass_in_electron_masses": {"300 K": [0.84, 0.85, 0.9, 1.3], "600 K": [1.0, 1.0, 1.1, 1.4], "900 K": [1.2, 1.2, 1.2, 1.5]}, "seebeck_mass_in_electron_masses": {"300 K": [1.6, 1.6, 1.7, 1.3], "600 K": [1.6, 1.6, 1.6, 1.5], "900 K": [1.6, 1.6, 1.6, 1.5]}, "highest_power_factor_over_relaxation_time_1e10_W_per_m_K2_s": {"300 K": 10, "600 K": 21, "900 K": 30}, "doping_at_that_power_factor_per_cm3": {"300 K": 2e+20, "600 K": 3e+20, "900 K": 5e+20}, "seebeck_coefficient_at_that_power_factor_microvolt_per_K": {"300 K": 142, "600 K": 169, "900 K": 171}, "gap_of_these_bands_eV": 2.78}, "ground_state": {"method": "r²SCAN+rVV10", "program": "dft", "energy_above_hull_meV_per_atom": 0, "magnetic_order": "none"}, "notes_on_the_results": {"notes": ["The bands have a gap of 2.78 eV, against a gap of 2.79 eV without spin–orbit coupling.", "Within 0.3 eV of their top, the valence bands have maxima at Γ (one valley) and at the zone-boundary point k = (0, 0, 0.5) (one valley, 0.29 eV lower). Here k is in the reciprocal axes of the conventional cell. Valleys with a barrier of under 15 meV between them count as one.", "The values without an axis are for grains of all orientations side by side. In so low a symmetry the axes are the conductivity's principal ones, which are found anew at each doping and temperature. It can conduct under 5% as well along the second and along the third as it does at best, so the coefficient there is of little use."], "on_the_method": {"known_error": "In our only tests with gaps over 1 eV in r²SCAN, on three oxides and TiCoSb, whose gaps reach 2.2 eV, it fell short of all 14 measured coefficients, typically by a third."}}, "run_times": {"this_property": ["r²SCAN single point (14 atoms, 24 k-points): 16 s on 4 vCPUs (Intel Xeon).", "r²SCAN single point (14 atoms, 120 k-points): 7 s on 16 vCPUs (AMD EPYC).", "r²SCAN single point with band energies (14 atoms, 24 k-points, bands at 76 k-points): 11 s on 16 vCPUs (AMD EPYC).", "r²SCAN single point with band energies (14 atoms, 24 k-points, bands at 21 k-points): 22 s on 4 vCPUs (Intel Xeon).", "r²SCAN+SOC single point with band energies, 3 runs (14 atoms, 24 k-points): from 23 s (bands at 39 k-points) to 78 s (bands at 213 k-points) on 16 vCPUs (AMD EPYC), summing to 2.6 min.", "BoltzTraP2, band interpolation and Boltzmann transport (14 atoms, 12 bands, 388 irreducible k-points): 6 s on 4 vCPUs (AMD EPYC).", "BoltzTraP2, band interpolation and search for valleys (14 atoms, 12 bands, 388 irreducible k-points): 4 s on 4 vCPUs (AMD EPYC).", "Together these used 50 vCPU-minutes."]}}